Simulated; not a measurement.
{"formula": "SrMg2Ag4", "space_group": "I4/mmm", "property": "plasma frequency and Fermi velocity", "method": {"name": "r²SCAN", "program": "The DFT code and BoltzTraP2 26.3.1", "known_error": "In our tests on 28 metals, its plasma frequencies missed the measured ones by 13% in the median and were mostly too high, most of all in the magnets Fe and FeSn, at 1.7 and 2.6 times the measured."}, "notes": ["BoltzTraP2 interpolated the bands from 2393 irreducible k-points. The sums over the Fermi surface are at 300 K, without spin–orbit coupling. The plasma frequency is Drude's, unscreened. All electrons are taken to have one mean free path λ, which isn't calculated. Correlations that make electrons heavier are left out."], "structure": {"cell": {"a": 7.226, "c": 5.704}, "sites": [["Sr", "2a", 0, 0, 0], ["Mg", "4d", 0, 0.5, 0.25], ["Ag", "8h", 0.3064, 0.3064, 0]], "relaxed_in": "r²SCAN", "starting_structure": "a calculated one from the Alexandria database"}, "values": {"plasma_frequency_eV": 5.2, "rms_fermi_velocity_1e5_m_per_s": 7.48, "resistivity_times_mean_free_path_1e-16_ohm_m2": 15.4, "lowest_plasma_frequency_eV": 5.16, "highest_plasma_frequency_eV": 5.26, "resistivity_times_mean_free_path_along_best_axis_1e-16_ohm_m2": 15.1, "resistivity_times_mean_free_path_along_worst_axis_1e-16_ohm_m2": 15.5}, "ground_state": {"method": "r²SCAN", "program": "dft", "energy_above_hull_meV_per_atom": 17, "magnetic_order": "none"}, "notes_on_the_results": {"notes": ["The plasma frequency is 5.16 eV in the ab plane and 5.26 along c, with a root mean square of 5.20. On their own k-mesh, these sums have 0.39 states per eV and atom at the Fermi level.", "The resistivity times λ is 15.5 × 10⁻¹⁶ Ω m² in the ab plane and 15.1 along c, with a harmonic mean of 15.4."]}, "run_times": {"this_property": ["r²SCAN single point with band energies, 2 runs (7 atoms, 7×7×7 k-mesh): 15 s (bands at 59 k-points) and 27 s (bands at 138 k-points) on 4 vCPUs (AMD EPYC).", "r²SCAN single point with band energies, 8 runs (7 atoms, 7×7×7 k-mesh): from 10 s (bands at 349 k-points) to 20 s (bands at 1,196 k-points) on 16 vCPUs, summing to 2.1 min.", "BoltzTraP2, band interpolation and Boltzmann transport, 5 runs (7 atoms, 5 bands): from 16 s (349 irreducible k-points) to 61 s (2,393 irreducible k-points) on 4 vCPUs (Intel Xeon), summing to 2.3 min.", "Together these used 45 vCPU-minutes."]}}